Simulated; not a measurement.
{"formula": "Cs4PbO4", "space_group": "P2_1/c", "property": "orbital make-up of the electronic states", "method": {"name": "r²SCAN+rVV10, with Löwdin's projections of the states", "program": "our DFT code", "known_error": "In our tests on 61 crystals, our DFT code and VASP agreed within 0.05 eV on a centre and 1 point on a share nine times in ten, but another choice of orbitals often changes a share by 10 to 60% of itself, and typically moves a centre by 0.1 eV, or by 0.3 for an early metal's d and 0.7 for a metal's p."}, "notes": ["Our DFT code projects the states on free atoms' orbitals, made orthogonal by Löwdin's method, and our own script averages over energy, so counts and shares are approximate.", "A shell's centre is the mean energy of the middle 80% of its filled states, over all its element's atoms, and its marks are the means around their 10% and 90% points. Its count includes its share of the bonds, so a formally empty shell has one too.", "What a shell has below the lowest energy that is counted, as in the 2s bands of N, O and F, is left out, so its count can be short.", "Energies are from the valence-band top, and states are counted down to −12 eV, or −17 for Cs 5p and Pb 6s. A shell may have gaps between its marks, so its centre is a mean and needn't be a level. Weight in a distant band can pull a mark far out, and the centre too.", "The shares of the highest filled and the lowest empty state are means over any states that are degenerate with them. Those within 0.3 eV can differ, since a flatter band nearby can outweigh that state.", "The empty d shell of Cs isn't projected on, so the other atoms' shares take in part of that weight.", "These states are calculated without spin–orbit coupling, which would split Cs 5p and Pb 6p.", "The remaining notes are on the crystal's structure and ground state.", "The gap in r²SCAN+rVV10 is typically 20 to 30% too narrow, by our tests."], "caution": "Some of these results are doubtful; see the notes after them.", "structure": {"cell": {"a": 11.854, "b": 7.273, "c": 11.62, "beta": 111.54}, "sites": [["Cs", "4e", 0.0682, 0.0759, 0.2119], ["Cs", "4e", 0.1568, 0.6155, 0.0713], ["Cs", "4e", 0.3772, 0.6778, 0.8942], ["Cs", "4e", 0.4161, 0.1818, 0.7852], ["Pb", "4e", 0.2376, 0.1188, 0.9879], ["O", "4e", 0.0727, 0.2271, 0.9787], ["O", "4e", 0.2024, 0.5203, 0.3216], ["O", "4e", 0.3239, 0.5447, 0.6438], ["O", "4e", 0.3523, 0.1581, 0.5001]], "relaxed_in": "r²SCAN+rVV10", "starting_structure": "a calculated one from the Materials Project"}, "values": {"filled_shells": {"Cs 5p": {"electrons_per_atom": 5.9, "centre_eV": -7.45, "lower_mark_eV": -8.2, "upper_mark_eV": -6.8}, "Pb 6s": {"electrons_per_atom": 1.2, "centre_eV": -7.12, "lower_mark_eV": -16.9, "upper_mark_eV": -5.6}, "Pb 6p": {"electrons_per_atom": 1.1, "centre_eV": -1.84, "lower_mark_eV": -4.5, "upper_mark_eV": -1.6}, "O 2p": {"electrons_per_atom": 5.1, "centre_eV": -0.72, "lower_mark_eV": -2.8, "upper_mark_eV": -0.2}}, "shares_within_0.3_eV_of_the_valence_band_top_percent": {"O 2p": 93, "the rest": 7}, "shares_within_0.3_eV_of_the_conduction_band_bottom_percent": {"O 2p": 36, "Pb 6s": 13, "the rest": 50}, "shares_of_the_highest_filled_state_percent": {"O 2p": 92, "the rest": 8}, "shares_of_the_lowest_empty_state_percent": {"O 2p": 31, "Pb 6s": 10, "the rest": 59}}, "ground_state": {"method": "r²SCAN+rVV10", "program": "our DFT code", "energy_above_hull_meV_per_atom": 0, "magnetic_order": "none"}, "notes_on_the_results": {"notes": ["The highest energy at which Cs 5p holds most of the states is −6.67 eV, and the next band begins 0.85 eV above that.", "The rest of the states lies in shells that aren't named, such as most elements' outer s, or in no orbital, as between the atoms. At the conduction-band bottom it is so large that the named shells are a poor description. Most metals' empty p shells aren't projected on, so their neighbours' counts and shares take in part of that weight.", "The remaining notes are on the crystal's structure and ground state.", "Only estimates put some other structures of this formula higher, so one may still be lower. They rest partly on a stored DFT result in our DFT code's r²SCAN, shifted by a fit to the scale of our DFT code's r²SCAN+rVV10, and partly on a structure that a learned potential relaxed, and DFT didn't."]}, "run_times": {"this_property": ["Our DFT code, r²SCAN+rVV10 single point with density of states (36 atoms, 36 k-points, 200-point k-mesh for the density of states): 4.7 min on 16 vCPUs (AMD EPYC)."]}}